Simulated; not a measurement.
{"formula": "NaNiIO6", "space_group": "P312", "property": "infrared spectrum", "method": {"name": "r²SCAN, from the harmonic vibrations at Γ and the Born charges", "program": "dft", "known_error": "In our tests of r²SCAN on 200 measured infrared and Raman lines of 41 crystals, half of the frequencies were within 1.6% and nine in ten within 7%, soft ones worst, but no intensity was compared with a measurement."}, "notes": ["By symmetry, the optical modes are 3A1, seen in Raman spectra alone; 5A2, seen in infrared spectra alone; and 8E, seen in both Raman and infrared spectra.", "Only a few kinds of bond are examined in naming a mode's motion, so it may also stretch others.", "The lines are at their harmonic, transverse frequencies. Stability away from Γ wasn't calculated. Intensities are areas, averaged over directions and for a mole of the formula as it's written. A relative one has the largest as 100, and is null where symmetry forbids the line. Brackets give the direction of the field that is absorbed. Only the main shares of the kinetic energy are given.", "The values leave out spin–orbit coupling.", "The remaining notes are on the crystal's structure and ground state.", "The gap in r²SCAN is typically 20 to 30% too narrow, by our tests."], "structure": {"cell": {"a": 4.935, "c": 5.189}, "sites": [["Na", "1a", 0, 0, 0], ["Ni", "1d", "1/3", "2/3", 0.5], ["I", "1f", "2/3", "1/3", 0.5], ["O", "6l", 0.003, 0.3737, 0.7019]], "relaxed_in": "r²SCAN", "starting_structure": "a calculated one from the Materials Project"}, "values": {"infrared_active_lines": 13, "strongest_line_cm-1": 524, "its_intensity_km_per_mol": 2392, "total_intensity_km_per_mol": 3944, "highest_polar_longitudinal_frequency_cm-1": 729, "lines": [{"frequency_cm-1": 163, "symmetry": "E (⊥ c)", "relative_intensity": 4, "raman_active": true, "kinetic_energy": "Na 92%"}, {"frequency_cm-1": 186, "symmetry": "A2 (∥ c)", "relative_intensity": 5, "raman_active": false, "kinetic_energy": "Na 70%, O 24%"}, {"frequency_cm-1": 232, "symmetry": "A2 (∥ c)", "relative_intensity": 0, "raman_active": false, "kinetic_energy": "I 43%, Ni 27%"}, {"frequency_cm-1": 247, "symmetry": "E (⊥ c)", "relative_intensity": 4, "raman_active": true, "kinetic_energy": "O 99%"}, {"frequency_cm-1": 285, "symmetry": "A2 (∥ c)", "relative_intensity": 0, "raman_active": false, "kinetic_energy": "O 73%, Ni 18%"}, {"frequency_cm-1": 348, "symmetry": "A1", "relative_intensity": null, "raman_active": true, "kinetic_energy": "O 100%"}, {"frequency_cm-1": 349, "symmetry": "E (⊥ c)", "relative_intensity": 22, "raman_active": true, "kinetic_energy": "O 76%, I 23%"}, {"frequency_cm-1": 392, "symmetry": "E (⊥ c)", "relative_intensity": 5, "raman_active": true, "kinetic_energy": "Ni 43%, O 37%, I 20%"}, {"frequency_cm-1": 524, "symmetry": "E (⊥ c)", "relative_intensity": 100, "raman_active": true, "kinetic_energy": "O 75%, Ni 24%", "motion": "stretches Ni–O"}, {"frequency_cm-1": 539, "symmetry": "E (⊥ c)", "relative_intensity": 2, "raman_active": true, "kinetic_energy": "O 91%", "motion": "stretches Ni–O"}, {"frequency_cm-1": 591, "symmetry": "A2 (∥ c)", "relative_intensity": 0, "raman_active": false, "kinetic_energy": "O 88%", "motion": "stretches Ni–O and I–O"}, {"frequency_cm-1": 603, "symmetry": "A1", "relative_intensity": null, "raman_active": true, "kinetic_energy": "O 100%", "motion": "stretches Ni–O"}, {"frequency_cm-1": 634, "symmetry": "E (⊥ c)", "relative_intensity": 3, "raman_active": true, "kinetic_energy": "O 95%", "motion": "stretches I–O"}, {"frequency_cm-1": 676, "symmetry": "A2 (∥ c)", "relative_intensity": 9, "raman_active": false, "kinetic_energy": "O 68%, Ni 21%", "motion": "stretches I–O and Ni–O"}, {"frequency_cm-1": 692, "symmetry": "A1", "relative_intensity": null, "raman_active": true, "kinetic_energy": "O 100%", "motion": "stretches I–O"}, {"frequency_cm-1": 715, "symmetry": "E (⊥ c)", "relative_intensity": 11, "raman_active": true, "kinetic_energy": "O 93%", "motion": "stretches I–O"}]}, "ground_state": {"method": "r²SCAN", "program": "dft", "energy_above_hull_meV_per_atom": 0, "magnetic_order": "none"}, "notes_on_the_results": {"notes": ["The Born charges, as means over directions and each element's atoms, are 1.27 for Na, 2.05 for Ni, 4.83 for I and −1.36 for O. A line's dipole needn't follow from the mean Born charges, since their principal values run from 0.83 to 2.65 for Ni, from 1.88 to 6.31 for I and from −2.49 to −0.61 for O."]}, "run_times": {"this_property": ["r²SCAN DFPT Γ-point phonons, permittivity and Born charges with their ground state (9 atoms, 150 k-points, further k-points of its own for the field's response): 19 s on 16 vCPUs (AMD EPYC)."]}}